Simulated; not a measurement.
{"material": "AlN with Er on 4.17% of the cation sites, stress-free", "series": ["AlN with 2 X on cation sites, in a cell of 48 formula units, stress-free: the element X changes", "AlN with n Er on cation sites, in a cell of 48 formula units, stress-free: the number n changes"], "method": "Plane-wave PAW DFT in our DFT code, with static nuclei, in a neutral periodic cell of 48 formula units, Al46Er2N48. Structures were searched with the learned potential PET-MAD, which also proposed the steps, and relaxed on r²SCAN+rVV10's forces at the k-point (¼, ¼, ¼). Values in r²SCAN, PBEsol and LDA are each relaxed again in that functional, on its own lattice, and HSE06's are single points on the r²SCAN+rVV10 structures. Energies, gaps and charges are taken on four k-points that include Γ, after a search for lower electronic states, which also tries spin in the main method, and in the others if the gap is narrow. A gap is between the last filled and the first empty level there, a defect's included. The smooth cutoff is centred at 570 eV, or 510 eV in HSE06. The cell's size and c/a are free, and it keeps its hexagonal or cubic shape. The cations are in one fixed quasi-random arrangement. The 4f shell of Er is held in the core. Coordinations are Hoppe's effective ones, with their weighted bond lengths. The layered structure is the wurtzite's own cell, relaxed with each column's mean buckling held at zero, so it needn't be a minimum. Rock salt and zinc blende have a quasi-random arrangement of their own. Two cells' levels are lined up by the mean electrostatic potential at their N atoms. There is no vibrational, surface or interface energy.", "known_errors": ["The checks against measurements give mean differences, for r²SCAN+rVV10 unless another method is named. Our marks were set beforehand. A value's is in brackets, and changes between compositions or stresses have to be within 50% of their size, with 80% going the right way.", "The lattice constant a, against AlScN and GaScN films: 0.8% off on 13 values (mark 1%); the changes are 31% off; 9 of 9 go the right way. This met our marks.", "The ratio c/a, against AlScN, AlBN, GaScN and ZnMgO films: 0.9% off on 20 values (mark 1.5%); the changes are 33% off; 12 of 12 go the right way. This met our marks.", "The HSE06 gap, against AlScN, AlBN, AlYN and ZnMgO films: 12% off on 13 values (mark 10%); the changes are 39% off; 7 of 8 go the right way. This missed our marks.", "The dopant's share past which rock salt is lower than wurtzite, against where it first appears in films: 33% off on 4 values (mark 25%). This missed our marks. It's 49% against 35 to 40% in AlScN, 37% against 58% in ZnMgO, and 19% against 30% in AlCrN.", "Other dopants weren't checked, nor the effects of vacancies or strain.", "VASP's r²SCAN+rVV10 differs by 1% on 7 energies (of 339 meV per formula unit on average).", "In undoped crystals, on 33 energies (of 350 meV per formula unit on average), the differences from the RPA are 3% for r²SCAN+rVV10, 5% for r²SCAN, 9% for PBEsol, 6% for LDA and 4% for HSE06.", "A doped cell's stress-free phases are searched twice, the second time harder. So a lower form may remain.", "Another quasi-random arrangement of the dopants changed 36 energies between phases by 5% on average, and 27 meV per formula unit at most."], "energy_over_the_wurtzite_phase_meV_per_formula_unit": {"layered hexagonal (held flat)": {"r²SCAN+rVV10": 220.0, "r²SCAN": 229.9, "PBEsol": 183.0, "LDA": 180.1, "HSE06": 218.1, "methods_agree_on_the_sign": "yes"}, "rock salt": {"r²SCAN+rVV10": 328.7, "r²SCAN": 370.8, "PBEsol": 231.7, "LDA": 219.3, "HSE06": 321.6, "methods_agree_on_the_sign": "yes"}, "zinc blende": {"r²SCAN+rVV10": 55.0, "r²SCAN": 55.2, "PBEsol": 50.9, "LDA": 51.7, "HSE06": 59.4, "methods_agree_on_the_sign": "yes"}}, "lowest_of_these": {"r²SCAN+rVV10": "wurtzite", "r²SCAN": "wurtzite", "PBEsol": "wurtzite", "LDA": "wurtzite", "HSE06": "wurtzite"}, "changes": {"from": "AlN, stress-free", "the layered hexagonal (held flat) phase's energy over the wurtzite phase's, in meV per formula unit": {"r²SCAN+rVV10": 2.6, "r²SCAN": 2.5, "PBEsol": -1.7, "LDA": -1.1, "HSE06": 2.2, "methods_agree_on_the_sign": "too close to tell"}, "the rock salt phase's energy over the wurtzite phase's, in meV per formula unit": {"r²SCAN+rVV10": 27.8, "r²SCAN": 28.6, "PBEsol": 23.0, "LDA": 25.3, "HSE06": 31.2, "methods_agree_on_the_sign": "yes"}, "the zinc blende phase's energy over the wurtzite phase's, in meV per formula unit": {"r²SCAN+rVV10": 7.1, "r²SCAN": 6.9, "PBEsol": 6.4, "LDA": 6.6, "HSE06": 7.1, "methods_agree_on_the_sign": "yes"}, "the wurtzite phase's gap, in eV": {"r²SCAN+rVV10": -0.22, "r²SCAN": -0.22, "PBEsol": -0.18, "LDA": -0.21, "HSE06": -0.2, "methods_agree_on_the_sign": "yes"}, "the wurtzite phase's last filled and first empty levels, in eV": {"HSE06": [-0.02, -0.22]}}, "phases": {"wurtzite": {"search": "PET-MAD relaxed 51 starts, of which 51 kept this phase, and r²SCAN+rVV10 refined 2.", "r²SCAN+rVV10": {"a_A": 3.131, "c_A": 5.001, "c_over_a": 1.597, "mean_u": 0.3824, "least_and_most_buckling_of_a_column_A": [0.42, 0.63], "volume_per_cation_site_A3": 21.24, "by_element": {"Al": {"coordination": 4.0, "bond_A": 1.894, "bader_charge_e": 2.5}, "Er": {"coordination": 4.0, "bond_A": 2.162, "bader_charge_e": 1.9}, "N": {"coordination": 3.9, "bond_A": 1.897, "bader_charge_e": -2.47}}}, "r²SCAN": {"a_A": 3.135, "c_A": 5.008}, "PBEsol": {"a_A": 3.14, "c_A": 5.009}, "LDA": {"a_A": 3.115, "c_A": 4.969}, "gap_eV": {"r²SCAN+rVV10": 4.67, "r²SCAN": 4.68, "PBEsol": 3.93, "LDA": 4.21, "HSE06": 5.43}}, "layered hexagonal (held flat)": {"r²SCAN+rVV10": {"a_A": 3.318, "c_A": 4.186, "c_over_a": 1.262, "mean_u": 0.5, "least_and_most_buckling_of_a_column_A": [0.0, 0.0], "volume_per_cation_site_A3": 19.95, "by_element": {"Al": {"coordination": 4.6, "bond_A": 1.95, "bader_charge_e": 2.52}, "Er": {"coordination": 4.9, "bond_A": 2.173, "bader_charge_e": 1.88}, "N": {"coordination": 4.6, "bond_A": 1.955, "bader_charge_e": -2.5}}}, "r²SCAN": {"a_A": 3.321, "c_A": 4.193}, "PBEsol": {"a_A": 3.329, "c_A": 4.189}, "LDA": {"a_A": 3.304, "c_A": 4.148}, "gap_eV": {"r²SCAN+rVV10": 3.72, "r²SCAN": 3.74, "PBEsol": 3.07, "LDA": 3.33, "HSE06": 4.44}, "last_filled_and_first_empty_levels'_shifts_from_the_wurtzite_phase_eV": {"HSE06": [1.25, 0.26]}}, "rock salt": {"search": "PET-MAD relaxed 51 starts, of which 51 kept this phase, and r²SCAN+rVV10 refined 2.", "r²SCAN+rVV10": {"a_A": 4.082, "volume_per_cation_site_A3": 17.01, "by_element": {"Al": {"coordination": 5.9, "bond_A": 2.03, "bader_charge_e": 2.54}, "Er": {"coordination": 6.0, "bond_A": 2.196, "bader_charge_e": 1.9}, "N": {"coordination": 5.9, "bond_A": 2.035, "bader_charge_e": -2.51}}}, "r²SCAN": {"a_A": 4.087}, "PBEsol": {"a_A": 4.092}, "LDA": {"a_A": 4.057}, "gap_eV": {"r²SCAN+rVV10": 4.58, "r²SCAN": 4.61, "PBEsol": 3.91, "LDA": 3.9, "HSE06": 5.28}, "last_filled_and_first_empty_levels'_shifts_from_the_wurtzite_phase_eV": {"HSE06": [0.94, 0.8]}}, "zinc blende": {"search": "PET-MAD relaxed 51 starts, of which 51 kept this phase, and r²SCAN+rVV10 refined 2.", "r²SCAN+rVV10": {"a_A": 4.4, "volume_per_cation_site_A3": 21.29, "by_element": {"Al": {"coordination": 4.0, "bond_A": 1.895, "bader_charge_e": 2.49}, "Er": {"coordination": 4.0, "bond_A": 2.157, "bader_charge_e": 1.87}, "N": {"coordination": 3.9, "bond_A": 1.899, "bader_charge_e": -2.46}}}, "r²SCAN": {"a_A": 4.405}, "PBEsol": {"a_A": 4.41}, "LDA": {"a_A": 4.375}, "gap_eV": {"r²SCAN+rVV10": 3.71, "r²SCAN": 3.75, "PBEsol": 3.06, "LDA": 3.09, "HSE06": 4.4}, "last_filled_and_first_empty_levels'_shifts_from_the_wurtzite_phase_eV": {"HSE06": [-0.02, -1.05]}}}, "r²SCAN+rVV10_structure_of_the_wurtzite_phase": {"cell_A": [[9.394, 0.0, 0.0], [0.0, 10.848, 0.0], [0.0, 0.0, 10.002]], "fractional_positions": {"Al": "0.9995 0.0016 0.0001; 0.1649 0.2521 0.9998; 0.0023 0.1674 0.2503; 0.1655 0.4190 0.2500; 0.9967 0.9986 0.5000; 0.1649 0.2574 0.4999; 0.0008 0.1667 0.7491; 0.1666 0.4176 0.7499; 0.9995 0.4998 0.9998; 0.1663 0.7476 0.0006; 0.0030 0.6673 0.2500; 0.1609 0.9135 0.2448; 0.9971 0.4995 0.5001; 0.1618 0.7457 0.4994; 0.0010 0.6656 0.7505; 0.1651 0.9154 0.7564; 0.3324 0.0011 0.0021; 0.5007 0.2502 0.0002; 0.3307 0.1737 0.2458; 0.4994 0.4114 0.2496; 0.5016 0.2560 0.4995; 0.3326 0.1687 0.7560; 0.4983 0.4158 0.7506; 0.3332 0.4998 0.0000; 0.4948 0.7511 0.9950; 0.3291 0.6678 0.2499; 0.5006 0.9179 0.2440; 0.3337 0.5009 0.4989; 0.5035 0.7463 0.5072; 0.3317 0.6660 0.7495; 0.5011 0.9178 0.7567; 0.6684 0.0012 0.0000; 0.8343 0.2486 0.0000; 0.6667 0.1657 0.2493; 0.8346 0.4100 0.2492; 0.6708 0.9978 0.4989; 0.8334 0.2479 0.4998; 0.6664 0.1666 0.7492; 0.8351 0.4143 0.7510; 0.6672 0.4940 0.9954; 0.8387 0.7533 0.9956; 0.8385 0.9215 0.2497; 0.6694 0.4969 0.5079; 0.8355 0.7509 0.5069; 0.6677 0.6660 0.7517; 0.8338 0.9185 0.7502", "Er": "0.3335 0.0011 0.4926; 0.6667 0.6665 0.2465", "N": "0.0015 0.0047 0.1889; 0.1638 0.2543 0.1890; 0.0020 0.1664 0.4418; 0.1642 0.4220 0.4404; 0.0015 0.0000 0.6910; 0.1671 0.2510 0.6911; 0.0007 0.1670 0.9392; 0.1664 0.4177 0.9405; 0.9976 0.5004 0.1909; 0.1661 0.7472 0.1894; 0.9959 0.6636 0.4413; 0.1450 0.9045 0.4318; 0.9994 0.4995 0.6905; 0.1662 0.7503 0.6904; 0.0013 0.6651 0.9390; 0.1653 0.9152 0.9466; 0.3300 0.0037 0.1986; 0.5003 0.2472 0.1891; 0.3327 0.1919 0.4323; 0.5033 0.4211 0.4411; 0.3325 0.0005 0.7115; 0.4991 0.2495 0.6907; 0.3323 0.1686 0.9457; 0.4975 0.4155 0.9393; 0.3344 0.4999 0.1918; 0.4776 0.7592 0.1797; 0.3343 0.6681 0.4421; 0.5222 0.9026 0.4310; 0.3333 0.4999 0.6895; 0.4990 0.7512 0.6976; 0.3310 0.6649 0.9381; 0.5012 0.9190 0.9449; 0.6689 0.0002 0.1894; 0.8354 0.2453 0.1909; 0.6651 0.1657 0.4410; 0.8328 0.4138 0.4412; 0.6658 0.9998 0.6903; 0.8335 0.2485 0.6900; 0.6669 0.1673 0.9399; 0.8360 0.4142 0.9397; 0.6673 0.4770 0.1818; 0.8549 0.7624 0.1823; 0.6706 0.6628 0.4656; 0.8340 0.9159 0.4413; 0.6673 0.4971 0.6978; 0.8353 0.7513 0.6969; 0.6674 0.6661 0.9473; 0.8338 0.9196 0.9387"}}, "run_times": ["one phase's search with PET-MAD, and its r²SCAN+rVV10 relaxations in our DFT code, 3 runs (96 atoms): 129 to 144 s each on 4 vCPUs (AMD EPYC).", "one phase's search with PET-MAD, and its r²SCAN+rVV10 relaxations in our DFT code, 3 runs (96 atoms): 136 to 220 s each on 8 vCPUs (AMD EPYC).", "one route's r²SCAN+rVV10 relaxations and elastic bands in our DFT code, with starts and steps from PET-MAD (96 atoms): 609 s on 4 vCPUs (AMD EPYC).", "r²SCAN+rVV10 single points in our DFT code, with a search for lower electronic states and Bader charges (96 atoms): 292 s on 16 vCPUs (AMD EPYC).", "the phases, bands and saddle relaxed again in r²SCAN, in our DFT code, with steps from PET-MAD (96 atoms): 287 s on 8 vCPUs (AMD EPYC).", "r²SCAN single points in our DFT code, with a search for lower electronic states (96 atoms): 103 s on 16 vCPUs (AMD EPYC).", "the phases, bands and saddle relaxed again in PBEsol, in our DFT code, with steps from PET-MAD (96 atoms): 290 s on 8 vCPUs (AMD EPYC).", "PBEsol single points in our DFT code, with a search for lower electronic states (96 atoms): 74 s on 16 vCPUs (AMD EPYC).", "the phases, bands and saddle relaxed again in LDA, in our DFT code, with steps from PET-MAD (96 atoms): 245 s on 8 vCPUs (AMD EPYC).", "LDA single points in our DFT code, with a search for lower electronic states (96 atoms): 74 s on 16 vCPUs (AMD EPYC).", "HSE06 single points in our DFT code, with a search for lower electronic states (96 atoms): 33 s on one H200."]}